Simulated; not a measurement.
{"formula": "AgGaS2", "space_group": "Pna2_1", "property": "point defect", "of": {"defect": "F on S's site", "site": ["S", "4a", 0.1001, 0.1404, 0.6097]}, "method": {"name": "r²SCAN supercell at one k-point, searched from several starting structures in PBEsol, corrected for its size, and set against HSE06's band edges", "program": "VASP 6.6.1, with our DFT code for the band edges and the permittivity, and pydefect 0.10.1 for the correction"}, "notes": ["Charges from +1 to −1 were calculated, in a supercell of 64 atoms whose images lie 12.3 Å apart. There, at one mean-value k-point, away from Γ, VASP relaxed twelve defect structures with PBEsol, and then, with r²SCAN, the best at each charge that the defect held. A relaxation stops, often at its first step in the second functional, once it is predicted to gain under 4 meV more in the first or 8 meV in the second, and that gain is counted. One that runs out of steps may have up to 50 meV left. The size correction (after Kumagai and Oba) uses a static permittivity of 8.7 to 9.1 by axis. Of two sites it is on the one that is lowest at a charge of +1, by 0.15 eV in PBEsol. Its other charges were started only there, and on another site its levels may differ.", "Only the nearest neighbours are listed, so longer bonds may be left out.", "The remaining notes are on the crystal's structure and ground state.", "r²SCAN puts Cu's and Ag's filled d levels too high, so such a compound's gap is typically 0.6 to 1.1 eV too narrow, and can close."], "caution": "Some of these results are doubtful; see the notes after them.", "values": {"host_band_gap_eV": 2.38, "stable_charges": [1, -1], "transition_levels": [{"charges": "+1/-1", "above_valence_band_eV": 1.87, "below_conduction_band_eV": 0.52}], "formation_energy_with_fermi_level_at_valence_band_top_eV": {"+1": -0.1, "-1": 3.63}, "formation_energy_with_fermi_level_in_mid_gap_eV": 1.09, "growth_for_these_energies": {"favours_the_defect": "most", "chemical_potentials_from_elements_at_0_K_eV": {"F": -3.67, "S": -0.97}, "in_equilibrium_with": ["elemental Ag", "solid GaF₃ from the Materials Project", "solid GaS from the Materials Project"]}}, "structure": {"cell": {"a": 6.631, "b": 8.043, "c": 6.478}, "sites": [["Ag", "4a", 0.0856, 0.1263, 0], ["Ga", "4a", 0.0689, 0.6261, 0.008], ["S", "4a", 0.0589, 0.6083, 0.6545], ["S", "4a", 0.1001, 0.1404, 0.6097]], "relaxed_in": "r²SCAN", "starting_structure": "a guess, made by putting other elements into another crystal's structure, and relaxing or resizing it with learned potentials"}, "ground_state": {"method": "r²SCAN", "program": "our DFT code", "energy_above_hull_meV_per_atom": 0, "magnetic_order": "none"}, "notes_on_the_results": {"notes": ["Aligned by the mean electrostatic potential, HSE06's valence-band top lies 0.48 eV below r²SCAN's, and its conduction-band bottom 0.22 eV above r²SCAN's, whose gap is 1.69 eV with the supercell's settings. Unless it is said below, a deep level stays put while those edges move, so its depth changes by that edge's shift.", "The level (+1/−1) takes more than one electron at once (negative U), and there the charge 0 lies 0.19 eV higher with its electron self-trapped (and its self-interaction taken out).", "At a charge of +1, it has 2 Ga at 1.99 Å, where S had 2 Ga at 2.29 Å and 2 Ag at 2.53 to 2.57 Å (of which 2 Ag are now 3.65 to 3.94 Å away), and lies 0.8 Å off the site, and 2 Ag atoms have moved 0.7 to 0.8 Å away from the defect's site. At a charge of −1, it has 1 Ga at 1.82 Å, where S had 2 Ga at 2.29 Å and 2 Ag at 2.53 to 2.57 Å (of which 2 Ag are now 2.79 Å away and 1 Ga is now 2.83 Å away), and lies 1.2 Å off the site, and one Ga atom has moved 0.8 Å towards the defect's site.", "The following capture's numbers are only for information, and aren't settled, since one of its two states is never stable. At a charge of 0 the defect can capture a hole from the valence-band top, which frees 2.06 eV. The atoms then move, by 9.1 amu^½ Å in mass-weighted distance, and give 0.95 eV to phonons, so the emission peaks at 1.11 eV. Of that relaxation, 0.08 eV is the correction for the cell's size, mostly for the ions' polarisation beyond it. The motion and its forces are only those within the cell. By the forces that set off that motion, the phonons' mean energy is 25 meV, and so the Huang–Rhys factor is 38. That makes the band 0.36 eV wide at half its height in the cold, and 0.54 eV at 300 K. The two states' parabolas cross 0.32 eV up, which is the classical barrier to capture without light. Any error in HSE06's gap passes into these energies. This capture is at the level (+1/0), 2.06 eV above the valence-band top and 0.33 eV below the conduction-band bottom. That isn't among the levels above, since the state at a charge of 0 misses being stable by 0.19 eV where it comes nearest. In that state the electron traps itself. 38% of its orbital is on one Ga, with 28% in all on three S nearby. The Ga's bond to F, of 1.98 Å, lengthens by 0.29 Å, and its 3 bonds to S, of 2.24 to 2.28 Å, lengthen by 0.12 Å. The Ga moves 0.32 Å relative to those neighbours.", "With the Fermi level at the valence-band top, the formation energy is 1.96 eV at a charge of 0. By these runs that charge is never stable.", "F₂ is taken as no richer than at 1000 K and 1 bar, and all else is at 0 K. With the Fermi level less than 0.10 eV above the valence-band top its energy is below zero, so it would form until it had pushed the Fermi level back.", "Another form of this crystal is 3 meV per atom lower, so this one may be unstable to a distortion that this supercell can't hold."], "on_the_method": {"known_error": "Twenty donors' levels were 0.15 eV from measured ones on average, but the seven deeper than 0.1 eV were 0.4 off and the worst 1.4; formation energies were 0.5 eV off for Schottky and Frenkel pairs, nearly all in halides, and a like calculation of neutral oxygen vacancies was 0.8 eV off."}}, "run_times": {"this_property": ["Our DFT code, r²SCAN single point (16 atoms, 36 k-points): 17 s on 4 vCPUs (AMD EPYC).", "Our DFT code, HSE06 single point with band energies (16 atoms, 36 k-points, bands at 1 k-point): 1.8 min on 16 vCPUs (AMD EPYC).", "Our DFT code, r²SCAN single point with band energies (16 atoms, 64 k-points, bands at 4 k-points): 21 s on 4 vCPUs (AMD EPYC).", "Our DFT code, r²SCAN DFPT Γ-point phonons, permittivity and Born charges with their ground state (16 atoms, 48 k-points, further k-points of its own for the field's response): 1.9 min on 16 vCPUs (AMD EPYC).", "pydefect, finite-size charge corrections, 14 runs: 2 s each on 4 vCPUs (Intel Xeon), summing to 28 s.", "Its runs, timed or not, include those on the perfect crystal, and any on an element, but not those behind its hull of competing phases."]}}